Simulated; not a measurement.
{"formula": "LaCuFeO4(O2)", "space_group": "P1", "property": "phonon spectrum", "method": {"name": "harmonic phonons by finite displacements in r²SCAN+U", "program": "The DFT code for the forces and phonopy 4.13 for the dynamical matrices, with our own scripts for the force constants, their interpolation and the sums", "known_error": "In our tests of r²SCAN on magnetic insulators, mostly with a U, the highest optical frequency at Γ, without any longitudinal shift, was typically 1% from the measured one and at worst 35% (17 crystals), and the entropy, which lacks the spins' part, up to 22% too low (4). Those tests had phonopy's usual interpolation, and not this one, which hasn't been tested against measurement. It's least sure for the softest sound waves, which it can make too stiff or too soft, and so for the displacements, above all in layers, chains or molecules."}, "notes": ["The force constants are from frozen waves at 8 distinct wavevectors, on a superlattice that is at least 8 Å across.", "The LO–TO splitting is from Born charges and ε∞ found by perturbation theory with PBEsol+U, on the crystal as relaxed in PBEsol+U, with a U of 3.5 eV on Fe, so the longitudinal modes and the highest frequency are less sure than the rest.", "The optical frequencies at Γ are without the shift of the longitudinal modes.", "On a superlattice under 10 Å across the displacements may be off by 5% or more, since it has few of the long waves on which they rest.", "The sums over the modes are given whether or not the crystal survives to each temperature, and leave out anharmonicity, thermal expansion and the spins' part.", "An instability between the calculated wavevectors could be missed, as could a weak one to a uniform strain.", "The Debye temperature is that of a Debye spectrum with the same mean frequency, and can lie far from the usual one, which rests on the sound waves.", "Wavevectors q are in the reciprocal axes of the conventional cell.", "The remaining notes are on the crystal's structure and ground state.", "r²SCAN binds monovalent Cu in oxides too weakly against divalent Cu and the metal, by about 0.1 eV for each Cu atom in our test against measurement. So it makes Cu₂O unstable against CuO and Cu, though the real one is stable.", "In our tests on oxides, the gap in r²SCAN with a U missed measured ones by 0.5 eV on average, and was about as often too wide as too narrow.", "r²SCAN+U can choose the wrong magnetic order, or give one to a crystal that really has none."], "structure": {"cell": {"a": 4.101, "b": 5.106, "c": 6.505, "alpha": 77.55, "beta": 76.06, "gamma": 72.42}, "sites": [["La", "1a", 0, 0, 0], ["Cu", "1a", 0.253, 0.1519, 0.4839], ["Fe", "1a", 0.7634, 0.7306, 0.6416], ["O", "1a", 0.2009, 0.428, 0.1009], ["O", "1a", 0.2183, 0.817, 0.6407], ["O", "1a", 0.2542, 0.4716, 0.2793], ["O", "1a", 0.5972, 0.8385, 0.9168], ["O", "1a", 0.6989, 0.9769, 0.3704], ["O", "1a", 0.9053, 0.3426, 0.6747]], "relaxed_in": "r²SCAN+U (U = 2.5 eV on Fe)", "starting_structure": "a calculated one from the Alexandria database"}, "values": {"has_imaginary_modes": false, "highest_frequency_cm-1": 1188, "optical_frequencies_at_gamma_cm-1": [97, 113, 116, 146, 163, 177, 193, 199, 219, 234, 260, 285, 310, 349, 379, 469, 476, 492, 515, 557, 591, 597, 660, 1180], "highest_longitudinal_frequency_at_gamma_cm-1": 1186, "frequencies_at_zone_boundary_cm-1": {"q = (0, 1/2, 1/2)": [39, 73, 103, 112, 119, 121, 148, 159, 169, 180, 205, 221, 227, 260, 287, 308, 344, 384, 463, 471, 504, 518, 548, 594, 629, 679, 1178], "q = (0, 0, 1/2)": [41, 47, 85, 93, 114, 129, 142, 157, 172, 185, 208, 222, 235, 277, 285, 308, 351, 383, 466, 473, 500, 516, 590, 597, 632, 658, 1188], "q = (0, 1/2, 0)": [46, 65, 79, 108, 116, 133, 144, 163, 175, 184, 200, 218, 227, 270, 280, 299, 348, 385, 463, 475, 496, 520, 567, 592, 613, 685, 1178], "q = (1/2, 0, 1/2)": [51, 61, 101, 113, 123, 141, 153, 176, 186, 202, 213, 232, 247, 257, 289, 297, 340, 374, 464, 494, 504, 539, 554, 583, 631, 665, 1175], "q = (1/2, 0, 0)": [51, 67, 95, 107, 119, 135, 157, 171, 191, 205, 216, 234, 249, 259, 284, 303, 337, 380, 463, 494, 503, 528, 554, 600, 624, 664, 1173], "q = (1/2, 1/2, 1/2)": [56, 67, 86, 92, 126, 132, 160, 169, 186, 199, 213, 224, 242, 261, 291, 307, 353, 358, 469, 493, 505, 543, 562, 588, 618, 661, 1172], "q = (1/2, 1/2, 0)": [63, 75, 79, 113, 115, 144, 159, 177, 180, 192, 206, 218, 249, 270, 296, 304, 347, 361, 467, 487, 503, 527, 551, 616, 624, 657, 1174]}, "dispersion_cm-1": {"(ζ, 0, 0)": {"ζ = 0": [0, 0, 0, 98, 114, 119, 146, 163, 178, 198, 204, 221, 234, 263, 288, 315, 354, 412, 469, 489, 494, 517, 566, 591, 604, 668, 1180], "ζ = 1/4*": [38, 58, 80, 107, 118, 131, 145, 171, 180, 193, 218, 221, 247, 266, 279, 312, 341, 403, 466, 489, 502, 521, 560, 591, 617, 666, 1176], "ζ = 1/2": [51, 67, 95, 107, 119, 135, 157, 171, 191, 205, 216, 234, 249, 259, 284, 303, 337, 380, 463, 494, 503, 528, 554, 600, 624, 664, 1173]}, "(0, ζ, 0)": {"ζ = 0": [0, 0, 0, 100, 113, 119, 146, 165, 179, 194, 200, 219, 234, 272, 286, 311, 351, 379, 471, 478, 497, 517, 557, 594, 607, 674, 1182], "ζ = 1/4*": [32, 42, 71, 106, 115, 120, 142, 162, 180, 185, 203, 221, 230, 265, 286, 308, 348, 382, 468, 476, 497, 518, 562, 593, 610, 679, 1180], "ζ = 1/2": [46, 65, 79, 108, 116, 133, 144, 163, 175, 184, 200, 218, 227, 270, 280, 299, 348, 385, 463, 475, 496, 520, 567, 592, 613, 685, 1178]}, "(0, 0, ζ)": {"ζ = 0": [0, 0, 0, 100, 113, 116, 147, 165, 183, 198, 204, 225, 238, 260, 286, 311, 352, 379, 469, 478, 499, 516, 590, 596, 606, 660, 1185], "ζ = 1/4*": [28, 31, 74, 93, 105, 117, 148, 164, 180, 189, 208, 223, 236, 268, 286, 310, 352, 381, 467, 475, 499, 516, 588, 597, 621, 660, 1187], "ζ = 1/2": [41, 47, 85, 93, 114, 129, 142, 157, 172, 185, 208, 222, 235, 277, 285, 308, 351, 383, 466, 473, 500, 516, 590, 597, 632, 658, 1188]}}, "density_of_states": {"bin_width_cm-1": 100, "percent_of_modes": [12, 24, 20, 11, 8, 13, 8, 0, 0, 0, 0, 4]}, "mean_frequency_cm-1": 337, "mean_frequency_by_element_cm-1": {"La": 129, "Cu": 256, "Fe": 252, "O": 400}, "debye_temperature_of_the_mean_frequency_K": 647, "widest_gap_cm-1": 487, "branch_groups": [{"branches": 16, "range_cm-1": [0, 316], "kinetic_energy_percent": {"O": 52, "La": 18, "Fe": 15, "Cu": 14}}, {"branches": 2, "range_cm-1": [329, 421], "kinetic_energy_percent": {"O": 86}}, {"branches": 7, "range_cm-1": [461, 632], "kinetic_energy_percent": {"O": 86}}, {"branches": 1, "range_cm-1": [656, 685], "kinetic_energy_percent": {"O": 88}}, {"branches": 1, "range_cm-1": [1172, 1188], "kinetic_energy_percent": {"O": 100}}], "zero_point_energy_meV_per_atom": 62.7, "vibrational_free_energy_meV_per_atom": {"50 K": 62, "100 K": 60, "200 K": 48, "298 K": 29, "600 K": -68, "1000 K": -253}, "vibrational_entropy_J_per_K_mol_atoms": {"50 K": 2.1, "100 K": 6.7, "200 K": 15.6, "298 K": 22.8, "600 K": 37.9, "1000 K": 50.0}, "isochoric_heat_capacity_J_per_K_mol_atoms": {"50 K": 4.1, "100 K": 9.5, "200 K": 16.2, "298 K": 19.6, "600 K": 23.2, "1000 K": 24.2}, "isochoric_specific_heat_at_298_K_J_per_g_K": 0.497, "mean_on_site_force_constant_N_per_m": {"La": 184, "Cu": 371, "Fe": 273, "O": 214}, "rms_displacement_along_one_axis_at_298_K_Å": {"La": 0.091, "Cu": 0.093, "Fe": 0.085, "O": 0.12}, "rms_displacement_along_one_axis_at_0_K_Å": {"La": 0.036, "Cu": 0.042, "Fe": 0.041, "O": 0.066}, "rms_displacement_by_axis_at_298_K_Å": {"La": {"a": 0.082, "b": 0.102, "c": 0.081}, "Cu": {"a": 0.107, "b": 0.097, "c": 0.091}, "Fe": {"a": 0.091, "b": 0.084, "c": 0.085}, "O": {"a": 0.135, "b": 0.115, "c": 0.111}}}, "ground_state": {"method": "r²SCAN+U", "program": "dft", "energy_above_hull_meV_per_atom": 159, "magnetic_order": "antiferromagnetic"}, "notes_on_the_results": {"notes": ["For the interpolation, each force constant, apart from the dipoles' part, which is summed by Ewald's method, is shared among its pair's periodic images, with weights that fall as the seventh power of their distance, and the shares are then adjusted to meet Born and Huang's conditions of rotational invariance and zero stress. That leaves the modes at the superlattice's own wavevectors as they were calculated.", "The zone's boundary is listed only where a wave doubles the cell. The softest mode there has 60% of its kinetic energy on La and 23% on O. O moves furthest.", "The forces are those of its calculated antiferromagnetic order at 0 K.", "The dispersion's lines are in the reciprocal axes of the conventional cell, and run from Γ up to the wave that doubles the primitive cell. A point with * is interpolated, which is least sure for the lowest branches, and can make a real mode imaginary, or an imaginary one real. At ζ = 0 the longitudinal modes have their shift for that direction. On a superlattice under 10 Å across, a low mode with * can be off by half or more, as one was in our test of HfVGe."]}, "run_times": {"this_property": ["r²SCAN+U single point, 244 runs (spin-polarised): from 12 s (18 atoms, 120 k-points) to 91 s (36 atoms, 60 k-points) on 16 vCPUs, summing to 2.4 h.", "PBEsol+U single point, 3 runs (18 atoms, spin-polarised): from 13 s (24 k-points, light settings) to 24 s (45 k-points) on 4 vCPUs, summing to 52 s.", "PBEsol+U single point, 2 runs (18 atoms, spin-polarised): 23 s (168 k-points) and 28 s (192 k-points) on 16 vCPUs (AMD EPYC).", "PBEsol+U relaxation (18 atoms, 72 k-points, spin-polarised, 8 steps): 44 s on 16 vCPUs (AMD EPYC).", "PBEsol+U search for the lowest filling of the orbitals (18 atoms, 12 k-points, spin-polarised, light settings): 15 s on 4 vCPUs (Intel Xeon).", "PBEsol+U single point with band energies, 2 runs (18 atoms, 168 k-points, spin-polarised): 28 s (bands at 47 k-points) and 51 s (bands at 300 k-points) on 16 vCPUs (AMD EPYC).", "PBEsol+U DFPT permittivity and Born charges with their ground state (18 atoms, 168 k-points, further k-points of its own for the field's response, spin-polarised): 1.8 min on 16 vCPUs (AMD EPYC).", "phonopy, phonon spectrum and thermal properties from given force constants (9 atoms): 3 s on 4 vCPUs (Intel Xeon).", "phonopy, phonon spectrum and thermal properties from given force constants (9 atoms): 38 s on 1 vCPU (Intel Xeon).", "phonopy, phonon density of states from given force constants (9 atoms): 16 s on 1 vCPU (Intel Xeon).", "phonopy, phonon dispersion from given force constants (9 atoms): 1 s on 1 vCPU (Intel Xeon).", "Together these used 39 vCPU-hours."]}}